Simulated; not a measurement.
{"formula": "Ga0.633P0.367N", "space_group": "P6_3mc", "property": "random alloy", "of": {"alloy": "Ga1-xPxN", "x": 0.367}, "method": {"name": "r²SCAN on a special quasirandom cell of 120 atoms, at 0 K and without the entropy of mixing; the gap is HSE06's without spin–orbit coupling, self-consistent on one k-point, plus what a dense mesh adds in the end members, and with degenerate band edges averaged", "program": "The DFT code, and icet 4.0 for the arrangement", "known_error": "In our tests on 14 alloys of tetrahedral semiconductors, the gap (with spin–orbit coupling, where that was calculated) was on average 0.2 eV narrower than the measured one (mostly at low temperature); and six alloys' interaction parameters lay on average 0.03 eV from those fitted to phase diagrams, usually above."}, "notes": ["The formation energy is relative to α-Ga, black P (measured enthalpies usually start from red P or else from white P, which lies higher) and N₂ molecules."], "caution": "Some of these results are doubtful; see the notes after them.", "values": {"band_gap_eV": 1.33, "band_gap_with_spin_orbit_eV": 1.32, "gap_type": null, "bowing_at_this_x_eV": null, "end_members_gaps_in_this_structure_eV": {"GaN": 3.2}, "mixing_energy_meV_per_atom": -168.2, "interaction_parameter_eV_per_shared_site": -1.449, "formation_energy_eV_per_atom": -0.267, "density_g_per_cm3": 4.73, "volume_Å3_per_atom": 12.22, "volume_above_vegards_law_percent": -15.4, "mean_lengths_of_the_given_structures_bonds_Å": {"Ga–N": 1.98, "P–N": 1.66}}, "structure": {"cell": {"a": 3.388, "c": 4.925}, "sites": [[{"Ga": 0.633, "P": 0.367}, "2b", "1/3", "2/3", 0], ["N", "2b", "1/3", "2/3", 0.3566]], "relaxed_in": "r²SCAN", "starting_structure": "one between the relaxed GaN and PN, both begun in the structure of GaN, which is a calculated one from the Materials Project"}, "ground_state": {"method": "r²SCAN", "program": "dft", "energy_above_hull_meV_per_atom": 290}, "notes_on_the_results": {"notes": ["The cell didn't keep the structure that is given, since its atoms moved up to 2.7 Å from their sites, so its values are those of a distorted form.", "Its mixing energy is beyond any such alloy's, so the calculation probably failed.", "The valence top has only 8% of its weight at M and the conduction bottom has only 6% of its weight at Γ, unlike an end member's, so the gap counts as neither direct nor indirect. It may be narrower in a larger cell.", "The bowing has no value, since the end members' structures differ too much. Taken as they stand, the gaps would give 11.77 eV.", "That figure is of the gap from M to Γ, which is 4.28 eV in GaN and 3.68 in PN.", "In the form that it relaxes to, PN has a gap of 2.78 eV.", "PN keeps this space group, but differs much from GaN in its atoms' places or its cell's shape, and the mixing energy and Vegard's law are taken from that form.", "By a learned potential, PN would distort in this structure and gain 772 meV per atom. Its energy and volume leave that out, while the alloy's cell was free to distort, so the mixing energy may be too low, and the departure from Vegard's law may be the distortion's.", "Among measured and predicted phases the hull is of GaN (P6_3mc), P3N5 (C2/c) and GaP (F-43m), and lies 458 meV per atom below those end members.", "The distances are means over each shared site's nearest atom in the structure that is given, and leave out any bond that the cell has formed since.", "The structure is the supercell's average, in GaN's symmetry, and the atoms lie up to 2.66 Å from its sites. A learned potential took the relaxation's first steps, and DFT finished it."]}, "run_times": {"this_property": ["r²SCAN single point, 2 runs (4 atoms): 4 s (245 k-points, spin-polarised) and 5 s (1,008 k-points) on 4 vCPUs (Intel Xeon).", "r²SCAN relaxation (4 atoms, 245 k-points, 4 steps): 4 s on 4 vCPUs (Intel Xeon).", "r²SCAN single point with band energies, 2 runs (4 atoms, 245 k-points): 5 s (bands at 3 k-points) and 7 s (bands at 125 k-points) on 4 vCPUs (Intel Xeon).", "The learned potential PET-MAD, first guess at the structure, which DFT may not use (4 atoms): 17 s on 4 vCPUs (AMD EPYC).", "r²SCAN single point, 4 runs (4 atoms): from 4 s (180 k-points, spin-polarised) to 7 s (320 k-points, spin-polarised) on 4 vCPUs (AMD EPYC), summing to 20 s.", "r²SCAN relaxation, 6 runs (4 atoms): from 3 s (100 k-points, 2 steps) to 13 s (486 k-points, 22 steps) on 4 vCPUs (AMD EPYC), summing to 42 s.", "r²SCAN relaxation (120 atoms, 2×2×2 k-mesh, 13 steps): 3.2 min on 16 vCPUs (Intel Xeon).", "r²SCAN single point with band energies, 6 runs (4 atoms): from 3 s (5×5×5 k-mesh, bands at 24 k-points) to 6 s (5×5×5 k-mesh, bands at 90 k-points) on 4 vCPUs (AMD EPYC), summing to 21 s.", "r²SCAN single point with band energies (120 atoms, 1 k-point, bands at 3 k-points): 10 s on 16 vCPUs (AMD EPYC).", "The learned potential PET-MAD, relaxations of the shaken end members, with the choice of their supercell (120 atoms): 6.0 min on 4 vCPUs (AMD EPYC).", "HSE06 single point with band energies, 4 runs (4 atoms, bands at 4 k-points): from 6 s (245 k-points) to 10 s (30 k-points) on 16 vCPUs (Intel Xeon), summing to 32 s.", "icet and the learned potential PET-MAD, search for a special quasirandom structure, and its relaxation to start DFT from (120 atoms): 2.1 min on 4 vCPUs (Intel Xeon).", "r²SCAN relaxation, unconverged (120 atoms, 2×2×2 k-mesh, 15 steps): 5.2 min on 16 vCPUs (Intel Xeon).", "r²SCAN+SOC single point with band energies, 2 runs (4 atoms, 30 k-points, bands at 4 k-points): 4 s each on 4 vCPUs (AMD EPYC).", "HSE06 single point with unfolded bands (120 atoms, 1 k-point, bands at 2 k-points): 19 min on 16 vCPUs (Intel Xeon).", "Together these used 8.2 vCPU-hours.", "Its runs, timed or not, include those on its pure end members."]}}